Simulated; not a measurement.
{"formula": "Sr2Ni9Ge", "space_group": "Cmmm", "property": "magnetic ground state among collinear orders", "method": {"name": "r²SCAN", "program": "dft", "known_error": "On metals of V to Ni other than oxides and halides in our tests, it told rightly whether a magnet has a net moment or is an antiferromagnet in 82 of 96, made strong magnets' net moments 14% too large on average, and gave moments to 13 of 22 that have no magnetic order. Its competing phases and elements may have used any of our builds. Put on one zero, their energies agreed within 0.13 meV per atom in nine of ten, but about one magnetic run in fifty ended in another state."}, "notes": ["The moments are spins alone, and a site's is that within a sphere whose radius is about 0.4 of its atom's shortest bond.", "A label such as Ni1 counts that element's sites, in the structure's order.", "Moments that are too large can reverse the polarisation's sign, as they do in iron.", "In our tests r²SCAN made most magnetic metals' net moments too large, a few by over half. A weak moment can be several times too large, and even a large one may not be real."], "caution": "Some of these results are doubtful; see the notes after them.", "values": {"magnetic_order": "ferromagnetic", "kind_of_order_is_decided_in_this_method": false, "net_moment_μB_per_formula_unit": 2.93, "magnetisation_T": 0.2, "site_moments_μB": {"Ni1": 0.62, "Ni2": 0.56, "Ni3": 0.23, "Ni4": 0.33}, "spin_polarisation_at_fermi_level_percent": -48, "list_of_orders": [{"order": "parallel spins", "energy_meV_per_magnetic_atom": 0}, {"order": "spins opposed in all of the Ni4–Ni4 pairs at 3.94 Å and none of the Ni1–Ni1 pairs at 5.01 Å (0.3 to 0.6 μB on only 7/9 of the Ni)", "energy_meV_per_magnetic_atom": 1.0}, {"order": "spins opposed in all of the Ni1–Ni1 pairs at 5.01 Å (0.4 μB on only 1/9 of the Ni)", "energy_meV_per_magnetic_atom": 22}]}, "structure": {"cell": {"a": 5.097, "b": 8.631, "c": 7.829}, "sites": [["Sr", "4k", 0, 0, 0.2408], ["Ni", "2b", 0.5, 0, 0], ["Ni", "4e", 0.25, 0.25, 0], ["Ni", "4f", 0.25, 0.25, 0.5], ["Ni", "8n", 0, 0.3348, 0.2484], ["Ge", "2c", 0.5, 0, 0.5]], "relaxed_in": "r²SCAN", "starting_structure": "a calculated one, made by putting other elements into a structure from the Materials Project or the Crystallography Open Database and relaxing it with the learned potential PET-OMat"}, "ground_state": {"method": "r²SCAN", "program": "dft", "energy_above_hull_meV_per_atom": 78}, "notes_on_the_results": {"notes": ["By their coarse meshes of k-points, the list's energies can be several meV off.", "The polarisation is averaged over about 0.1 eV, and is negative since it favours the minority spin.", "The magnetic order is undecided, since the lowest states are too close to rank with confidence. One of them has opposed spins and no net moment, and the values are for another.", "This is the lowest state found from 69 collinear starts. The list's distances and energies, per magnetic atom, are from rougher runs with fewer k-points, on the structure relaxed from parallel spins. With the full k-points, and relaxed only where that promised a gain, the best other state lies 1.7 meV per magnetic atom higher. The list leaves out further states, from +23 up. The atoms that count as magnetic here are 7/9 of the Ni."]}}